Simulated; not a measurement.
{"formula": "Au6Zn12Ga", "space_group": "R-3", "property": "relaxed structure and formation energy", "method": {"name": "r²SCAN", "program": "our DFT code", "known_error": "On alloys and other crystals with few anions or none in our tests, it missed measured formation enthalpies by 0.05 eV per atom and volumes by 1.5% on average. Its competing phases and elements may have used any of our builds. Put on one zero, their energies agreed within 0.13 meV per atom in nine of ten, but about one magnetic run in fifty ended in another state."}, "notes": ["A learned potential took the relaxation's first steps, and DFT finished it. No distortion of lower symmetry was looked for, except any that an order of spins or orbitals brings, so the crystal may be unstable against one.", "The values with spin–orbit coupling rest on a further run, with no atom moved. All the others leave it out. In our tests on six compounds, our DFT code and VASP differed by 0.01 eV per atom on average in the coupling's effect on the formation energy.", "The hull is built from a list of measured and predicted phases of these elements, in the same method. Most of those were relaxed by a learned potential and then loosely by DFT, which in a few left the potential's cell as it was.", "In our tests the cohesive energies of 22 transition metals missed by 0.4 eV per atom on average, and a compound carries its elements' errors in proportion.", "The states at the Fermi level are averaged over about 0.1 eV.", "A label such as Zn1 counts that element's sites, in the structure's order.", "The formation energy is relative to fcc Au, hcp Zn and α-Ga.", "Our list of phases has no other structure of this formula, so none was compared."], "structure": {"cell": {"a": 9.237, "c": 12.34}, "sites": [["Au", "18f", 0.024, 0.4262, 0.7223], ["Zn", "18f", 0.0603, 0.8361, 0.4165], ["Zn", "18f", 0.075, 0.1836, 0.7882], ["Ga", "3a", 0, 0, 0]], "relaxed_in": "r²SCAN", "before_relaxation": {"source": "a calculated one from the Alexandria database", "space_group": "R-3", "cell": {"a": 9.404, "c": 12.348}, "sites": [["Au", "18f", 0.0226, 0.427, 0.7207], ["Zn", "18f", 0.0596, 0.8398, 0.4153], ["Zn", "18f", 0.0662, 0.1829, 0.7934], ["Ga", "3a", 0, 0, 0]]}}, "values": {"formation_energy_eV_per_atom": -0.149, "energy_above_hull_meV_per_atom": 47, "cohesive_energy_eV_per_atom": 2.31, "band_gap_eV": 0.0, "states_at_fermi_level_per_eV_per_atom": 0.23, "unenhanced_sommerfeld_coefficient_mJ_per_K2_per_mol_of_atoms": 0.54, "density_g_per_cm3": 11.12, "volume_Å3_per_atom": 16.0, "magnetic_order": "none", "formation_energy_with_spin_orbit_eV_per_atom": -0.163, "band_gap_with_spin_orbit_eV": 0.0, "states_at_fermi_level_with_spin_orbit_per_eV_per_atom": 0.23, "dimensions_of_bonding": 3, "is_polar": false, "nearest_neighbours_Å": {"Zn–Zn": 2.56, "Au–Zn": 2.6, "Au–Ga": 2.69}, "neighbours": {"Au": "8 Zn (7 at 2.60 to 2.76 and 1 at 3.20 Å), 1 Ga at 2.69 Å and 2 Au at 2.94 Å", "Zn1": "4 Au (1 at 2.60, 2 at 2.64 and 1 at 2.74 Å) and 8 Zn at 2.77 to 3.22 Å", "Zn2": "6 Zn at 2.56 to 3.19 Å, 4 Au (3 at 2.64 to 2.76 and 1 at 3.20 Å) and 1 Ga at 3.00 Å", "Ga": "6 Au at 2.69 Å and 6 Zn at 3.00 Å [distorted icosahedron]"}, "lowest_mixture_of_other_formulas": [{"formula": "AuZn3", "space_group": "Pm-3n", "share_of_atoms": 0.491, "formation_energy_eV_per_atom": -0.18, "structure_is_from": "the Materials Project"}, {"formula": "Au2Zn3", "space_group": "Cmcm", "share_of_atoms": 0.351, "formation_energy_eV_per_atom": -0.211, "structure_is_from": "Alexandria"}, {"formula": "AuZnGa", "space_group": "F-43m", "share_of_atoms": 0.158, "formation_energy_eV_per_atom": -0.212, "structure_is_from": "OQMD"}], "energy_above_that_mixture_meV_per_atom": 47}, "notes_on_the_results": {"notes": ["No lower state came from starting with parallel spins."]}, "run_times": {"relaxation_and_ground_state": ["The learned potential PET-MAD, first guess at the structure, which DFT may not use (19 atoms): 15 s on 4 vCPUs (AMD EPYC).", "Our DFT code, r²SCAN single point, 2 runs (19 atoms): 23 s (108 k-points, light settings) and 29 s (32 k-points, spin-polarised) on 4 vCPUs (Intel Xeon).", "Our DFT code, r²SCAN single point, 3 runs (19 atoms): from 14 s (108 k-points, spin-polarised, light settings) to 19 s (324 k-points) on 16 vCPUs (Intel Xeon), summing to 52 s.", "Our DFT code, r²SCAN relaxation, 2 runs (19 atoms): 15 s (128 k-points, 6 steps) and 39 s (324 k-points, 5 steps) on 16 vCPUs (Intel Xeon).", "Our DFT code, r²SCAN single point with band energies (19 atoms, 175 k-points, bands at 136 k-points): 24 s on 16 vCPUs (Intel Xeon).", "Our DFT code, r²SCAN single point with density of states (19 atoms, 81 k-points, 648-point k-mesh for the density of states): 49 s on 16 vCPUs (Intel Xeon).", "Our DFT code, r²SCAN+SOC single point with density of states (19 atoms, 81 k-points, 648-point k-mesh for the density of states): 3.4 min on 16 vCPUs (Intel Xeon).", "Together these used 1.8 vCPU-hours."]}}